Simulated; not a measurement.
{"formula": "PuIBrCl", "space_group": "Imm2", "property": "magnetic ground state among collinear orders", "method": {"name": "r²SCAN+rVV10", "program": "dft", "known_error": "On compounds of Ce, Yb and the actinides in our tests, it told rightly whether a magnet has a net moment or is an antiferromagnet in 29 of 41, and gave moments to 30 of 43 that have no magnetic order."}, "notes": ["The moments are spins alone, and a site's is that within a sphere whose radius is about 0.4 of its atom's shortest bond.", "The values with spin–orbit coupling rest on a further run, with no atom moved and the spins started along c. All the others leave it out. A small change in an actinide's spin doesn't show that the coupling matters little.", "A partly filled 5f shell has several states in r²SCAN, and a calculation can end in one that is up to 0.1 eV per atom above the lowest, with another gap and another ranking of the magnetic orders.", "The moments on plutonium are the spins alone, without the orbital moment, which opposes the spin and is usually as large or larger. The real moments on plutonium, and their order, may be quite different, or they may vanish. With five 5f electrons plutonium's real moment is about 1 μB at most, and with six it is zero, so a larger spin here doesn't mean a larger real moment.", "r²SCAN puts the filled 5f levels of plutonium too high and the empty ones too low, so the real gap may be much wider than r²SCAN's, as it was by 1.5 to 2 eV in our tests of three dioxides."], "caution": "Some of these results are doubtful; see the notes after them.", "structure": {"cell": {"a": 4.376, "b": 5.452, "c": 12.308}, "sites": [["Pu", "2a", 0, 0, 0], ["I", "2b", 0, 0.5, 0.3218], ["Br", "2b", 0, 0.5, 0.6512], ["Cl", "2b", 0, 0.5, -0.0052]], "relaxed_in": "r²SCAN+rVV10", "starting_structure": "a calculated one from the Alexandria database"}, "values": {"magnetic_order": "ferromagnetic", "kind_of_order_is_decided_in_this_method": false, "net_moment_μB_per_formula_unit": 5.0, "magnetisation_T": 0.4, "site_moments_μB": {"Pu": 4.74, "I": -0.05, "Br": -0.04}, "with_spin_orbit": {"sizes_of_spin_moments_μB": {"Pu": 4.57}, "net_spin_moment_μB_per_formula_unit": 4.85}, "without_it_on_the_same_k_points": {"sizes_of_spin_moments_μB": {"Pu": 4.74}, "net_spin_moment_μB_per_formula_unit": 5.0}}, "ground_state": {"method": "r²SCAN+rVV10", "program": "dft", "energy_above_hull_meV_per_atom": 64}, "notes_on_the_results": {"notes": ["By their coarse meshes of k-points, the list's energies can be several meV off.", "The magnetic order is undecided, since the lowest states are too close to rank with confidence. The values are for one of them. The pairs that Cl bridges at over 140° are Pu–Cl–Pu at 5.45 Å (177°).", "This is the lowest state found from ten collinear starts. The list's distances and energies, per Pu, are from rougher runs with fewer k-points, on the structure relaxed from parallel spins. The list leaves out further states, from +14.1 up."]}}